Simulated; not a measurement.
{"formula": "TlInSe2", "space_group": "I4/mcm", "property": "the band gap in LAK, TASK, mTASK or HLE17, semilocal stand-ins for a hybrid", "method": {"name": "a meta-GGA made for gaps, starting from the crystal as relaxed in r²SCAN+rVV10", "program": "VASP 6.6.1", "settings": {"functional": "HLE17"}, "run_in": "HLE17", "in_general": "Each meta-GGA is self-consistent on the ground state's structure and magnetic order, without spin–orbit coupling. In our tests against measured gaps, mean errors for s–p semiconductors and wide-gap insulators were: TASK +0.1 and −0.5 eV, mTASK +0.4 and +0.5, LAK −0.2 and −2.4, HLE17 −0.3 and −1.7, and r²SCAN −0.6 and −2.5. All were low for oxides with empty d shells, and TASK averaged −0.7 in oxides and fluorides. VASP gives the levels, and our own scripts find the band edges. Any check in GPAW calls Libxc through a wrapper of our own for LAK and HLE17, and makes some of its PAW files afresh.", "caveats": ["HLE17's authors scaled its exchange and correlation empirically, partly to match semiconductors' measured band gaps, and this crystal may have been among those used."]}, "structure": {"cell": {"a": 8.06, "c": 6.859}, "sites": [["Tl", "4a", 0, 0, 0.25], ["In", "4b", 0, 0.5, 0.25], ["Se", "8h", 0.1736, 0.6736, 0]], "relaxed_in": "r²SCAN+rVV10", "starting_structure": "a measured one from the Crystallography Open Database"}, "values": {"band_gap_in_HLE17_in_eV": 1.36, "excess_of_the_least_direct_gap_over_the_band_gap_in_HLE17_in_eV": 0}, "notes_on_the_results": {"notes": ["Band gap in HLE17, by VASP, on the structure that r²SCAN+rVV10 gave: 1.36 eV, direct, at the zone-boundary point k = (1, 0, 0). Here k is in the reciprocal axes of the conventional cell.", "Band gap in r²SCAN+rVV10 itself, by our DFT code in the ground state: 0.92 eV, direct, at the zone-boundary point k = (1, 0, 0)."]}, "run_times": {"this_calculation": ["VASP, HLE17 ground state and band-edge search (8 atoms, 5×5×5 k-mesh): 2.1 min on 16 vCPUs (AMD EPYC)."]}}